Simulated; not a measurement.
{"formula": "La4In5S13", "space_group": "Pbam", "property": "orbital make-up of the electronic states", "method": {"name": "r²SCAN, with Löwdin's projections of the states", "program": "our DFT code", "known_error": "In our tests on 61 crystals, our DFT code and VASP agreed within 0.05 eV on a centre and 1 point on a share nine times in ten, but another choice of orbitals often changes a share by 10 to 60% of itself, and typically moves a centre by 0.1 eV, or by 0.3 for an early metal's d and 0.7 for a metal's p."}, "notes": ["Our DFT code projects the states on free atoms' orbitals, made orthogonal by Löwdin's method, and our own script averages over energy, so counts and shares are approximate.", "A shell's centre is the mean energy of the middle 80% of its filled states, over all its element's atoms, and its marks are the means around their 10% and 90% points. Its count includes its share of the bonds, so a formally empty shell has one too.", "Energies are from the Fermi level, and states are counted down to −12 eV, or −17 for La 5d, In 5s, In 5p and S 3p. A shell may have gaps between its marks, so its centre is a mean and needn't be a level. Weight in a distant band can pull a mark far out, and the centre too.", "Densities of states are of both spins, and are converged to about 5%, except beside narrow peaks and in dips. Those at the Fermi level are averaged over about 0.1 eV, so beside a steep edge they take in its tail.", "The rest of the states lies in shells that aren't named, such as most elements' outer s, or in no orbital, as between the atoms. Most metals' empty p shells aren't projected on, so their neighbours' counts and shares take in part of that weight.", "The d shell of La is wide enough to take in part of the neighbours' states, so its weight in the filled states and at the Fermi level can be too high.", "The f shell of La is empty in the free atom, so its count is mixed in from other states, and its weight in the filled states and at the Fermi level depends much on the projection.", "These states are calculated without spin–orbit coupling, which would split In 5p."], "structure": {"cell": {"a": 11.929, "b": 21.782, "c": 4.026}, "sites": [["La", "4g", 0.0226, 0.3318, 0], ["La", "4g", 0.1676, 0.1549, 0], ["In", "2a", 0, 0, 0], ["In", "4h", 0.1489, 0.8294, 0.5], ["In", "4h", 0.1547, 0.5069, 0.5], ["S", "2c", 0, 0.5, 0], ["S", "4g", 0.1746, 0.764, 0], ["S", "4g", 0.2034, 0.0193, 0], ["S", "4h", -0.0006, 0.0886, 0.5], ["S", "4h", 0.0738, 0.237, 0.5], ["S", "4h", 0.1518, 0.6317, 0.5], ["S", "4h", 0.1675, 0.3875, 0.5]], "relaxed_in": "r²SCAN", "starting_structure": "a calculated one from the Materials Project"}, "values": {"filled_shells": {"La 5d": {"electrons_per_atom": 1.7, "centre_eV": null, "lower_mark_eV": null, "upper_mark_eV": -2.9}, "La 4f": {"electrons_per_atom": 0.2, "centre_eV": -3.22, "lower_mark_eV": -4.7, "upper_mark_eV": -1.9}, "In 5s": {"electrons_per_atom": 1.0, "centre_eV": -7.32, "lower_mark_eV": -13.8, "upper_mark_eV": -2.5}, "In 5p": {"electrons_per_atom": 1.5, "centre_eV": null, "lower_mark_eV": null, "upper_mark_eV": -3.5}, "S 3p": {"electrons_per_atom": 4.6, "centre_eV": -3.86, "lower_mark_eV": -6.1, "upper_mark_eV": -2.5}}, "states_at_the_fermi_level_per_eV_per_atom": 0.12, "mean_states_per_eV_per_atom_in_ranges_from_the_fermi_level": {"−1.5 to 0 eV": 0.03, "−0.3 to 0 eV": 0.11, "0 to 0.3 eV": 0.18, "0 to 1.5 eV": 0.56}, "shares_at_the_fermi_level_percent": {"In 5s": 33, "S 3p": 23, "La 5d": 22, "In 5p": 6, "La 4f": 5, "the rest": 9}, "states_at_the_fermi_level_per_eV_per_atom_of_its_element": {"La 5d": 0.15, "La 4f": 0.036, "In 5s": 0.18, "In 5p": 0.034, "S 3p": 0.048}}, "ground_state": {"method": "r²SCAN", "program": "our DFT code", "energy_above_hull_meV_per_atom": 23, "magnetic_order": "none"}, "notes_on_the_results": {"notes": ["Part of La 5d lies far down, among the s bands, which pull its lower mark down to −13.0 eV, and can pull its centre too, which comes out at −4.97 eV, so neither is given as a value.", "Part of In 5p lies far down, among the s bands, which pull its lower mark down to −14.1 eV, and can pull its centre too, which comes out at −7.36 eV, so neither is given as a value.", "Within 1.5 eV of the Fermi level the density of states, per eV and atom and averaged over about 0.1 eV, is highest (2.31) at the upper end of that range. Unaveraged, it is under 0.002, as in a gap or a very light band, from about −1.69 to −0.79 eV.", "The remaining notes are on the crystal's structure and ground state.", "The ground state's Fermi level lies about 0.9 eV above a gap of about 0.8 eV, with 2 electrons between them for every 44 atoms."]}, "run_times": {"this_property": ["Our DFT code, r²SCAN single point with density of states (44 atoms, 81 k-points, 288-point k-mesh for the density of states): 4.1 min on 16 vCPUs (AMD EPYC)."]}}